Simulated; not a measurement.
{"formula": "AgZn2AlS4", "space_group": "I-42m", "property": "point defect", "of": {"defect": "Si on Al's site"}, "method": {"name": "r²SCAN supercell at one k-point, searched from several starting structures in PBEsol, corrected for its size, and set against HSE06's band edges", "program": "VASP 6.6.1, with our DFT code for the band edges and the permittivity, and pydefect 0.10.1 for the correction", "known_error": "Twenty donors' levels were 0.15 eV from measured ones on average, but the seven deeper than 0.1 eV were 0.4 off and the worst 1.4; formation energies were 0.5 eV off for Schottky and Frenkel pairs, nearly all in halides, and a like calculation of neutral oxygen vacancies was 0.8 eV off."}, "notes": ["Charges from +1 to −1 were calculated, in a supercell of 48 atoms whose images lie 10.2 Å apart. There, at one mean-value k-point, away from Γ, VASP relaxed nine defect structures with PBEsol, and then, with r²SCAN, the best at each charge that the defect held. A relaxation stops, often at its first step in the second functional, once it is predicted to gain under 4 meV more in the first or 8 meV in the second, and that gain is counted. One that runs out of steps may have up to 50 meV left. The size correction (after Kumagai and Oba) uses a static permittivity of 8.1 to 8.3 by axis.", "The remaining notes are on the crystal's structure and ground state.", "r²SCAN puts Cu's and Ag's filled d levels too high, so such a compound's gap is typically 0.6 to 1.1 eV too narrow, and can close."], "caution": "Some of these results are doubtful; see the notes after them.", "structure": {"cell": {"a": 5.538, "c": 10.63}, "sites": [["Ag", "2a", 0, 0, 0], ["Zn", "4d", 0, 0.5, 0.25], ["Al", "2b", 0, 0, 0.5], ["S", "8i", 0.2292, 0.2292, 0.3711]], "relaxed_in": "r²SCAN", "starting_structure": "a calculated one from the Alexandria database"}, "values": {"host_band_gap_eV": 3.09, "stable_charges": null, "transition_levels": [{"charges": "+1/0", "above_valence_band_eV": null, "below_conduction_band_eV": null}, {"charges": "0/-1", "above_valence_band_eV": null, "below_conduction_band_eV": null}], "formation_energy_with_fermi_level_at_valence_band_top_eV": {"+1": -1.13, "0": null, "-1": 4.86}, "formation_energy_with_fermi_level_in_mid_gap_eV": 0.42, "growth_for_these_energies": {"favours_the_defect": "most", "chemical_potentials_from_elements_at_0_K_eV": {"Si": -0.6, "Al": -1.97}, "in_equilibrium_with": ["the phases into which the crystal would decompose, in its place", "elemental Ag", "solid ZnS from the Materials Project", "solid SiS₂ from the Materials Project"]}, "unpaired_electrons": {"+1": 0, "0": 1, "-1": 0}}, "ground_state": {"method": "r²SCAN", "program": "our DFT code", "energy_above_hull_meV_per_atom": 13, "magnetic_order": "none"}, "notes_on_the_results": {"notes": ["Aligned by the mean electrostatic potential, HSE06's valence-band top lies 0.51 eV below r²SCAN's, and its conduction-band bottom 0.16 eV above r²SCAN's, whose gap is 2.41 eV with the supercell's settings. Unless it is said below, a deep level stays put while those edges move, so its depth changes by that edge's shift.", "The charges' crossing (+1/−1) lies 2.99 eV above the valence-band top.", "At a charge of +1, it has 4 S at 2.15 Å, where Al had 4 S at 2.26 Å. At a charge of −1, it has 3 S at 2.25 to 2.30 Å, where Al had 4 S at 2.26 Å (of which 1 S is now 3.58 Å away), and lies 1.4 Å off the site. At a charge of 0 the defect has the localised electron. 28% of its orbital is on one Si, with 35% in all on two S nearby. The Si's 4 bonds to S, of 2.15 Å, lengthen by between 0.09 and 0.20 Å.", "These energies put the crystal 13 meV per atom above its competing phases of other formulas, which is within the functional's error, so it is taken as level with them, which narrows the chemical potentials' range or fixes them.", "The following capture's numbers are only for information, and aren't settled, since the energy of one of its two charges isn't. At a charge of 0 the defect can capture a hole from the valence-band top, which frees 2.90 eV. The atoms then move, by 4.7 amu^½ Å in mass-weighted distance, and give 1.07 eV to phonons, so the emission peaks at 1.83 eV. Of that relaxation, 0.13 eV is the correction for the cell's size, mostly for the ions' polarisation beyond it. The motion and its forces are only those within the cell. By the forces that set off that motion, the phonons' mean energy is 33 meV, and so the Huang–Rhys factor is 33. That makes the band 0.44 eV wide at half its height in the cold, and 0.59 eV at 300 K. The two states' parabolas cross 0.78 eV up, which is the classical barrier to capture without light. Any error in HSE06's gap passes into these energies.", "At a charge of 0 the electron is loosely trapped. In our tests such ones came out up to 1.1 eV deeper than in HSE06, so that charge's energy and levels aren't settled.", "These numbers aren't settled, and are only for information. The charges that came out stable are +1, 0 and −1. With the Fermi level at the valence-band top, the formation energy came out at 1.77 eV at a charge of 0. A localised carrier's energy is from an orbital of the distorted cell without it, and moves with its band edge from r²SCAN to HSE06. Counted from the valence-band top, the runs put the level (+1/0) at 2.90 eV and the level (0/−1) at 3.09 eV.", "With the Fermi level less than 1.13 eV above the valence-band top its energy is below zero, so it would form until it had pushed the Fermi level back.", "Only the nearest neighbours are listed, so longer bonds may be left out. HSE06 often makes so wide a gap too narrow, by a few tenths of an eV or, in the widest, by over 2 eV, so levels may lie further from one edge or both than is given, and one just inside the true gap may be missed. The edges' error also passes into the formation energies of charged states, and of those with a shallow or localised carrier."]}, "run_times": {"this_property": ["Our DFT code, r²SCAN single point (8 atoms, 75 k-points): 6 s on 4 vCPUs (AMD EPYC).", "Our DFT code, HSE06 single point with band energies (8 atoms, 75 k-points, bands at 3 k-points): 30 s on 16 vCPUs (AMD EPYC).", "Our DFT code, r²SCAN single point with band energies (8 atoms, 147 k-points, bands at 4 k-points): 8 s on 4 vCPUs (AMD EPYC).", "Our DFT code, r²SCAN DFPT Γ-point phonons, permittivity and Born charges with their ground state (8 atoms, 5×5×5 k-mesh, further k-points of its own for the field's response): 22 s on 16 vCPUs (AMD EPYC).", "pydefect, finite-size charge corrections, 11 runs: 1 to 5 s each on 4 vCPUs (AMD EPYC), summing to 31 s.", "Its runs, timed or not, include those on the perfect crystal, and any on an element, but not those behind its hull of competing phases."]}}